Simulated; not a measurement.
{"formula": "Y3PdPt2Sn3", "space_group": "P-62m", "property": "electric field gradients and quadrupole couplings", "method": {"name": "r²SCAN", "program": "our DFT code", "known_error": "These runs use's own PAW data, which differ from the ground state's."}, "notes": ["The gradients are for atoms at rest. Vzz is the tensor's principal value of largest size. A coupling is the size of eQVzz/h, for the isotope's tabulated quadrupole moment Q (Stone, IAEA, INDC(NDS)-0833, 2021).", "Spin–orbit coupling is left out, which can move the gradients at and beside Pt and Sn. In our tests it moved some heavy elements' by next to nothing, and Bi's in Bi₂Se₃ by over half.", "We haven't compared a gradient at Pt with measurement, so the known error doesn't cover it."], "caution": "Some of these results are doubtful; see the notes after them.", "values": {"sites": {"Y": {"Vzz_1e21_V_per_m2": 4.06, "asymmetry": 0.66}, "Pd": {"Vzz_1e21_V_per_m2": 1.19, "asymmetry": 0.0, "isotope": "105Pd", "quadrupole_coupling_size_MHz": 18.9, "highest_NQR_line_MHz": 5.68}, "Pt": {"Vzz_1e21_V_per_m2": 27.0, "asymmetry": 0.0, "Vzz_axis": "along c"}, "Sn": {"Vzz_1e21_V_per_m2": 9.25, "asymmetry": 0.08}}}, "structure": {"cell": {"a": 7.478, "c": 4.023}, "sites": [["Y", "3f", 0.4088, 0, 0], ["Pd", "1a", 0, 0, 0], ["Pt", "2d", "1/3", "2/3", 0.5], ["Sn", "3g", 0.743, 0, 0.5]], "relaxed_in": "r²SCAN", "starting_structure": "a calculated one from the Open Quantum Materials Database"}, "ground_state": {"method": "r²SCAN", "program": "our DFT code", "energy_above_hull_meV_per_atom": 0, "magnetic_order": "none"}, "notes_on_the_results": {"notes": ["By Löwdin's projections in our DFT code, Pt's d orbitals hold 9.06 electrons, and dxy + dx²−y² − (dxz + dyz)/2 − dz² is −0.01, with z along the axis of Vzz. These counts move charge from anions to cations, so they compare only between sites with like neighbours, and to about 0.03 electron. A positive imbalance makes Vzz more positive, but uneven p orbitals, which aren't counted, often outweigh it.", "The gradient at Pd and Pt is what is left of large parts that cancel. In our repeats of gradients over 0.3 × 10²¹ V/m² that passed our other checks, our DFT code's and VASP's sizes differed by over a quarter at 3 of 36 sites of Pd.", "At Y, Pd and Sn, a coarser mesh of k-points may change the gradient by up to a quarter, or by 0.04 × 10²¹ V/m² where it is small."]}, "run_times": {"this_property": ["Our DFT code, r²SCAN single point with electric field gradients (9 atoms, 2,420 k-points): 2.9 min on 4 vCPUs (Intel Xeon).", "Our DFT code, r²SCAN single point with electric field gradients on a coarser k-mesh as a check (9 atoms, 1,296 k-points): 85 s on 4 vCPUs (Intel Xeon).", "Our DFT code, r²SCAN single point (9 atoms, 588 k-points): 35 s on 4 vCPUs (AMD EPYC).", "Together these used 20 vCPU-minutes."]}}